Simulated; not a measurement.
{"formula": "KAsF6", "space_group": "R-3m", "property": "orbital make-up of the electronic states", "method": {"name": "r²SCAN, with Löwdin's projections of the states", "program": "our DFT code", "known_error": "In our tests on 61 crystals, our DFT code and VASP agreed within 0.05 eV on a centre and 1 point on a share nine times in ten, but another choice of orbitals often changes a share by 10 to 60% of itself, and typically moves a centre by 0.1 eV, or by 0.3 for an early metal's d and 0.7 for a metal's p."}, "notes": ["Our DFT code projects the states on free atoms' orbitals, made orthogonal by Löwdin's method, and our own script averages over energy, so counts and shares are approximate.", "A shell's centre is the mean energy of the middle 80% of its filled states, over all its element's atoms, and its marks are the means around their 10% and 90% points. Its count includes its share of the bonds, so a formally empty shell has one too.", "What a shell has below the lowest energy that is counted, as in the 2s bands of N, O and F, is left out, so its count can be short.", "Energies are from the valence-band top, and states are counted down to −12 eV, or −17 for K 3p and As 4s. A shell may have gaps between its marks, so its centre is a mean and needn't be a level. Weight in a distant band can pull a mark far out, and the centre too.", "The shares of the highest filled and the lowest empty state are means over any states that are degenerate with them. Those within 0.3 eV can differ, since a flatter band nearby can outweigh that state.", "The rest of the states lies in shells that aren't named, such as most elements' outer s, or in no orbital, as between the atoms. Most metals' empty p shells aren't projected on, so their neighbours' counts and shares take in part of that weight.", "The remaining notes are on the crystal's structure and ground state.", "A measured crystal that otherwise matches it is reported with a distortion to a lower symmetry, which the calculated one lacks.", "The gap of a halide in r²SCAN is typically 25 to 35% too narrow, by our tests."], "structure": {"cell": {"a": 7.376, "c": 7.153}, "sites": [["K", "3a", 0, 0, 0], ["As", "3b", 0, 0, 0.5], ["F", "18h", 0.1104, 0.8896, 0.6424]], "relaxed_in": "r²SCAN", "starting_structure": "a calculated one from the Materials Project"}, "values": {"filled_shells": {"K 3p": {"electrons_per_atom": 6.0, "centre_eV": -8.9, "lower_mark_eV": -9.0, "upper_mark_eV": -8.7}, "As 4s": {"electrons_per_atom": 0.6, "centre_eV": -8.41, "lower_mark_eV": -9.0, "upper_mark_eV": -8.3}, "As 4p": {"electrons_per_atom": 0.9, "centre_eV": -4.66, "lower_mark_eV": -4.8, "upper_mark_eV": -4.2}, "F 2p": {"electrons_per_atom": 5.6, "centre_eV": -1.84, "lower_mark_eV": -4.8, "upper_mark_eV": -0.4}}, "shares_within_0.3_eV_of_the_valence_band_top_percent": {"F 2p": 100}, "shares_within_0.3_eV_of_the_conduction_band_bottom_percent": {"As 4s": 35, "F 2p": 33, "the rest": 32}, "shares_of_the_highest_filled_state_percent": {"F 2p": 100}, "shares_of_the_lowest_empty_state_percent": {"As 4s": 32, "F 2p": 30, "the rest": 37}}, "ground_state": {"method": "r²SCAN", "program": "our DFT code", "energy_above_hull_meV_per_atom": 0, "magnetic_order": "none"}, "notes_on_the_results": {"notes": ["The highest energy at which K 3p holds most of the states is −8.84 eV, and the next band begins 0.20 eV above that."]}, "run_times": {"this_property": ["Our DFT code, r²SCAN single point with density of states (8 atoms, 6×6×6 k-mesh, 12×12×12 k-mesh for the density of states): 14 s on 16 vCPUs (AMD EPYC)."]}}